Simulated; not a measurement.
{"step": "WF2* → WF* + F*", "face": "tetragonal WSi₂(112)", "about": "Part of a network of reactions for the thermal atomic layer deposition of WSi2 on itself. The slab was cut from the crystal at rev-vdW-DF2's lattice (a = 3.226, c = 7.858 Å), and is 8.4 Å thick, with its lowest 57% of atoms held and Si outermost. In rev-vdW-DF2 it had the lowest surface energy of 19 endings of 9 low-index faces that aren't polar, each in its smallest cell, at chemical potentials midway between those of the film's equilibria with its two neighbouring solids. In rev-vdW-DF2's tests of this slab with Cl, CO and an adatom, a finer k-mesh than the energies' moved an energy of adsorption by up to 0.005 eV (0.3%), a wider cell (where the site was the same) by 0.04 eV (2.4%), and more held layers by 0.09 eV (5.5%), where the percentages are of those energies' mean size. Its outer atoms shift off their symmetric places, in patterns that lie within 0.02 eV a cell of one another. The film is taken to be this form of the crystal, though it may grow in another, or be amorphous.", "method": "Plane-wave PAW DFT in our DFT code. rev-vdW-DF2 made the structures and vibrations, from starts that learned potentials proposed, and r²SCAN+rVV10, optB88-vdW and RPBE are single points on those structures. optB88-vdW is close kin to rev-vdW-DF2, so their agreement shows little, and RPBE has no dispersion, so it binds large fragments too weakly. A star marks what is adsorbed. Each fragment is alone in its cell on a clean face, where a film that grows is crowded and rough. Energies are electronic, with no zero-point energy unless they say so. The slab is W24Si60, with its lowest 48 atoms held, in a cell of 1.24 nm² by 25 Å, with a dipole correction. Its k-mesh is 2×2 shifted for structures and 3×3 for energies, which are extrapolated from a Gaussian smearing of 0.2 eV. Each energy had a search for lower electronic states. rev-vdW-DF2's also tested for a magnet, and the other methods have spin only where it found one. Wavenumbers are with the slab held still, so by the reduced mass the stretch of a bond to one of its atoms is too low, by up to about half where that atom is much the lighter. Reactants and products are each at their lowest found, and apart, from runs that aren't among those timed here. Atoms count as bonded within 1.22 times the sum of their covalent radii plus 0.1 Å, and hollows of different stacking aren't told apart.", "search": "The learned potential PET-MAD began 18 scans and 40 guesses with the bonds half made, and refined the lowest, which it also tried at 24 other places. Another learned potential climbed from 32 copies of the lowest tops. DFT tried 3 of the lowest paths, and a lower one may exist. Moves between sites and conformers are taken to be faster than the step. One calculator jumped between all these structures, which is the likely cause of any warning on its trajectory's energy.", "known_errors": ["Against 15 barriers of small molecules on Ru, Rh, Ir and NiAl, derived from measurements (three are those of functionals that match molecular beams, one of them RPBE), the mean absolute error was 0.41 eV (46% of the mean size) in rev-vdW-DF2, 0.50 (55%) in r²SCAN+rVV10, 0.35 (39%) in optB88-vdW and 0.16 (18%) in RPBE. On average rev-vdW-DF2 put the 7 from the gas 0.56 eV (77%) too low, the 5 splittings on the surface 0.29 eV (31%) too low and the 3 recombinations 0.28 eV (22%) too high. In rev-vdW-DF2, 29 differences between them of over 0.2 eV (0.87 on average) were 58% off, and 86% had the right sign. So rev-vdW-DF2 missed our pass mark (0.2 eV and 25%, with differences under 50% off and 85% right in sign). RPBE met it. Trends between faces are barely tested. No measured case had a halogen, a precursor or a large ligand, or was on Mo or a silicide.", "In all 26 whole reactions that were checked against tabulated enthalpies (of metal halides, carbonyls and RuO₄), all four methods put the way from the gaseous precursor to the film too far uphill, by a mean 1.6 to 1.9 eV a molecule (47% to 57% of the mean size). Their spread doesn't show this error, and how it's shared among the steps is unknown.", "A random 162 steps were searched again on PET-MAD alone, about three times as hard and from another seed. In rev-vdW-DF2 its top was over 0.1 eV lower (about 14% of a typical barrier) in 24, and that much higher in 11. Only 10 of the lower ones were converged saddles that lead to the products, and those were at most 0.5 eV lower.", "As a test of the program alone, VASP made r²SCAN+rVV10 single points on the same structures for 1099 steps of smaller fragments without spin. Its barriers differed from our DFT code's by a mean 0.004 eV (0.6% of their mean size), and by at most 0.03."], "outcome": "The top is a saddle that was converged on DFT's forces, with a negative curvature along its mode. DFT relaxations from its two sides gave the structures before and after it. Those could stop at 0.05 eV/Å, so either may be a shelf and no true minimum.", "top_above_the_reactants_eV": {"rev-vdW-DF2": 0.04, "r²SCAN+rVV10": 0.03, "optB88-vdW": 0.04, "RPBE": 0.05, "range": "0.02 eV, of values near zero (0.01 eV without RPBE)"}, "reaction_energy_eV": {"rev-vdW-DF2": -1.3, "r²SCAN+rVV10": -1.45, "optB88-vdW": -1.3, "RPBE": -1.38, "range": "0.15 eV, 11% of their mean size (0.15 eV without RPBE)", "signs": "agree"}, "rates": {"about": "By transition-state theory, at kT/h over the highest in free energy of the top and the two sides, with no tunnelling, diffusion or count of equivalent paths. Where two fragments meet, a constant is per site, and is to be multiplied by both coverages. The adsorbate's atoms vibrate harmonically on a rigid slab, with imaginary modes and those under 50 cm⁻¹ raised to that, which understates the entropy of what is loosely bound.", "°C": [200, 300, 400], "forward": {"rev-vdW-DF2_zero_point_change_to_the_top_eV": -0.01, "rev-vdW-DF2_prefactor_over_the_top_at_300_°C_per_s": "1.7e+12", "log10_rate_constant_per_s": {"rev-vdW-DF2": [11.9, 12.0, 12.0], "r²SCAN+rVV10": [11.9, 12.0, 12.0], "optB88-vdW": [11.8, 11.9, 12.0], "RPBE": [11.8, 11.9, 11.9], "range": [0.1, 0.1, 0.1], "range_without_RPBE": [0.1, 0.1, 0.0]}}, "backward": {"rev-vdW-DF2_zero_point_change_to_the_top_eV": -0.01, "rev-vdW-DF2_prefactor_over_the_top_at_300_°C_per_s": "2.9e+12", "log10_rate_constant_per_s": {"rev-vdW-DF2": [-1.7, 0.8, 2.6], "r²SCAN+rVV10": [-3.2, -0.5, 1.5], "optB88-vdW": [-1.8, 0.7, 2.5], "RPBE": [-2.7, 0.0, 1.9], "range": [1.5, 1.3, 1.1], "range_without_RPBE": [1.5, 1.3, 1.1]}}}, "in_rev-vdW-DF2": {"apart": {"WF2*": "W to 5 Si and 2 W", "WF*": "W to 5 Si and 2 W", "F*": "F to 1 Si"}, "along_the_path": {"before": {"eV_against_the_top_on_the_structures_mesh": -0.03, "parting_W1–F2_Å": 1.93, "bonded": "W to 5 Si and 2 W"}, "top": {"eV_against_the_top_on_the_structures_mesh": 0.0, "parting_W1–F2_Å": 2.0, "bonded": "W to 5 Si and 2 W"}, "after": {"eV_against_the_top_on_the_structures_mesh": -1.02, "parting_W1–F2_Å": 3.29, "bonded": "W to 5 Si and 2 W; F to 1 Si"}}, "at_the_top": {"bonds_to_the_slab_Å": {"W1–Si(s)": [2.5, 2.53, 2.61, 2.62, 2.62], "W1–W(s)": [3.25, 3.32]}, "own_bonds_Å": {"W1–F2": 2.0, "W1–F3": 1.91}, "bader_charge_e": -0.22, "bader_charges_e": {"W1": 1.09, "F2": -0.67, "F3": -0.64}, "work_function_eV": {"clean": 4.63, "with_it": 5.29}, "d_band_centre_of_the_bonded_atoms_when_clean_eV": -0.31, "largest_move_of_a_slab_atom_Å": 0.26, "wavenumbers_cm-1": "92i 84 92 111 132 175 263 479 580", "structure_Å": "W1 0.00 0.00 0.82; F2 0.55 -1.34 2.20; F3 -0.22 1.03 2.42; Si(s) -0.04 0.03 -1.79; W(s) -0.81 2.49 -1.22; W(s) 2.42 -0.75 -1.20; Si(s) -1.61 -1.62 -0.48; Si(s) 1.53 1.60 -0.32; Si(s) -2.26 0.80 0.00; Si(s) 0.81 -2.32 -0.05"}}, "run_times": ["a search for a fragment's poses with the learned potential PET-MAD (87 atoms): 673 s on 16 vCPUs (AMD EPYC).", "a search for a step's saddles with the learned potential PET-MAD (87 atoms): 882 s on 16 vCPUs (AMD EPYC).", "rev-vdW-DF2 search for a saddle and its ends in our DFT code, with the learned potential PET-MAD choosing the steps (87 atoms): 862 s on 16 vCPUs (AMD EPYC).", "rev-vdW-DF2 relaxation of a slab in our DFT code (84 atoms): 26 s on 16 vCPUs (AMD EPYC).", "rev-vdW-DF2 single point on a slab in our DFT code, with a search for lower electronic states, 3 runs (84 to 87 atoms): 16 to 274 s each on 16 vCPUs (AMD EPYC).", "r²SCAN+rVV10 single point on a slab in our DFT code, with a search for lower electronic states, 2 runs (84 to 87 atoms): 82 to 105 s each on 16 vCPUs (AMD EPYC).", "optB88-vdW single point on a slab in our DFT code, with a search for lower electronic states, 2 runs (84 to 87 atoms): 29 to 52 s each on 16 vCPUs (AMD EPYC).", "RPBE single point on a slab in our DFT code, with a search for lower electronic states, 2 runs (84 to 87 atoms): 19 to 39 s each on 16 vCPUs (AMD EPYC).", "searches for saddles and their ends with a learned potential, and not DFT (87 atoms): 23 s on one shared H100.", "rev-vdW-DF2 force constants of an adsorbate by finite differences in our DFT code (87 atoms): 330 s on 16 vCPUs (AMD EPYC)."]}